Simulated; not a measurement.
{"formula": "Na3Sb3O6(AsO4)2", "space_group": "P2_1/c", "property": "Bader charges", "method": {"name": "r²SCAN, with Bader's analysis of the density", "program": "our DFT code", "known_error": "In our tests on over 100 crystals, our DFT code's and VASP's mean charges of an element differed by 0.01 e in the median, and by about 0.3 e at most, in perchlorates, where our DFT code's match a calculation with all the electrons."}, "notes": ["Sites are numbered by element in the order of the structure's list, and are given only where an element's atoms differ by 0.05 e or more.", "A Bader charge is not an oxidation state: in a salt it's usually smaller, and in an alloy it also counts how the atoms share the space.", "Our own script averages the atoms' charges, and gives any maximum of the density on a bond between two like atoms of a non-metal or metalloid to those atoms.", "The values leave out spin–orbit coupling.", "The remaining notes are on the crystal's structure and ground state.", "The gap in r²SCAN is typically 20 to 30% too narrow, by our tests."], "structure": {"cell": {"a": 6.469, "b": 7.284, "c": 12.533, "beta": 107.37}, "sites": [["Na", "2a", 0, 0, 0], ["Na", "4e", 0.4613, 0.2117, 0.0671], ["Sb", "2c", 0, 0, 0.5], ["Sb", "4e", 0.0232, 0.2408, 0.253], ["As", "4e", 0.416, 0.7348, 0.161], ["O", "4e", 0.0335, 0.7028, 0.9053], ["O", "4e", 0.0661, 0.006, 0.8022], ["O", "4e", 0.1016, 0.1884, 0.4155], ["O", "4e", 0.2945, 0.7259, 0.762], ["O", "4e", 0.3171, 0.5322, 0.0938], ["O", "4e", 0.3301, 0.1893, 0.2557], ["O", "4e", 0.3895, 0.5968, 0.571]], "relaxed_in": "r²SCAN", "starting_structure": "a calculated one from the Materials Project"}, "values": {"mean_charges_e": {"Na": 0.9, "Sb": 3.15, "As": 2.84, "O": -1.27}, "charges_of_unlike_sites_e": {"O1": -1.29, "O2": -1.29, "O3": -1.31, "O4": -1.26, "O5": -1.26, "O6": -1.26, "O7": -1.24}, "mean_basin_volumes_Å3": {"Na": 8.9, "Sb": 8.8, "As": 7.8, "O": 15.2}}, "ground_state": {"method": "r²SCAN", "program": "our DFT code", "energy_above_hull_meV_per_atom": 0, "magnetic_order": "none"}, "run_times": {"this_property": ["Our DFT code, r²SCAN single point with Bader charges (44 atoms, 72 k-points): 34 s on 16 vCPUs (AMD EPYC)."]}}